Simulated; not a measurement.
{"formula": "KBO2", "space_group": "R-3c", "property": "relaxed structure and ground state", "method": {"name": "r²SCAN", "program": "ABINIT 10.8.3", "in_general": "The crystal is relaxed with density functional theory in ABINIT, a plane-wave PAW code, using r²SCAN, a meta-GGA functional, with spin. DFT starts from a learned potential's guess (PET-MAD or PET-OMat) where that lies near the starting structure, and from the starting structure too where the guess goes far. A few collinear magnetic orders are tried wherever a moment survives, and the relaxation keeps the starting symmetry unless such an order lowers it. All this is at 0 K, for perfectly ordered crystals, without zero-point energy, spin–orbit coupling, a Hubbard U or long-range dispersion forces. ABINIT's PAW files are the JTH set, which was made with PBE.", "caveats": ["With this program's PAW files, the formation energies of some oxides, nitrides and fluorides lay 0.04 to 0.07 eV per atom from another program's in tests."]}, "values": {"volume_Å3_per_atom": 14.22, "density_g_per_cm3": 2.39, "formation_energy_eV_per_atom": -2.457, "band_gap_eV": 4.79, "least_direct_gap_eV": 4.79, "magnetic_order": "none"}, "structure": {"cell": {"a": 12.768, "c": 7.253}, "sites": [["K", "18e", 0.4389, 0, 0.25], ["B", "18e", 0.1133, 0, 0.25], ["O", "18e", 0.2162, 0, 0.25], ["O", "18e", 0.8918, 0, 0.25]], "relaxed_in": "r²SCAN", "starting_structure": "a measured one from the Crystallography Open Database", "before_relaxation": {"space_group": "R-3c", "cell": {"a": 12.76, "c": 7.34}, "sites": [["K", "18e", 0.4387, 0, 0.25], ["B", "18e", 0.1111, 0, 0.25], ["O", "18e", 0.2157, 0, 0.25], ["O", "18e", 0.8916, 0, 0.25]]}}, "measured": ["Measured at an unlisted temperature: a = 12.760 Å and c = 7.340 Å (Schneider and Carpenter, Acta Crystallographica B 26, 1189, 1970; COD 2106433). The relaxed volume is 1.1% smaller. In the measured cell, the relaxed fractional coordinates put every atom within 0.03 Å of its measured place."], "notes_on_the_results": {"notes": ["Relaxed KBO₂: space group R-3c, 24 atoms in the primitive cell, 14.22 Å³ per atom, 2.39 g/cm³", "Neighbours: K has 7 O at 2.77 to 2.84 Å. B has 3 O (1 at 1.31 and 2 at 1.41 Å). O1 has 1 B at 1.31 Å and 5 K (2 at 2.79, 2 at 2.81 and 1 at 2.84 Å). O2 has 2 B at 1.41 Å (125° apart) and 2 K at 2.77 Å. The shortest K–B distance is 3.11 Å and K–K 3.36 Å.", "Formation energy: −2.457 eV per atom, from bcc K (space group Im-3m), α-rhombohedral B (space group R-3m) and O₂ molecules.", "Magnetism: no moments survive from a start with parallel spins.", "Band gap (r²SCAN): 4.79 eV, direct, at Γ."]}, "run_times": {"this_calculation": ["ABINIT, r²SCAN single point, 2 runs (24 atoms): 7.5 min (4×4×4 k-mesh) and 10 min (3×3×3 k-mesh, spin-polarised, light settings) on 16 vCPUs (Intel Xeon).", "The learned potential PET-OMat, finite-difference Hessian to precondition DFT's relaxation (24 atoms): 9 s on 4 vCPUs (Intel Xeon).", "ABINIT, r²SCAN relaxation (24 atoms, 3×3×3 k-mesh, 3 steps): 9.6 min on 16 vCPUs (Intel Xeon).", "ABINIT, r²SCAN single point with band energies (24 atoms, 28 k-points, bands at 47 k-points): 8.0 min on 16 vCPUs (Intel Xeon).", "Together these used 9.4 vCPU-hours."]}}